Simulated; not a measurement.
{"formula": "Cs2OsO3", "space_group": "P6_3/mmc", "property": "lattice thermal conductivity", "of": {"temperature_K": 300}, "method": {"name": "harmonic phonons by finite displacements in r²SCAN+rVV10", "program": "Our DFT code for the forces and phonopy 4.13 for the interpolation, with our own scripts for the force constants and sums", "known_error": "In our tests of r²SCAN, 11 of 136 crystals with a measured structure had an imaginary mode, and in 7 crystals whose lowest mode was at 20i to 73i cm⁻¹, VASP's lay within 9 cm⁻¹ of it."}, "notes": ["The values leave out spin–orbit coupling.", "The remaining notes are on the crystal's structure and ground state.", "Without a U, the gap in r²SCAN+rVV10 of a compound with moments on an open d shell can be several times too narrow.", "With spin–orbit coupling a gap in r²SCAN+rVV10 is usually too narrow, so it needn't be nearer the real one than the gap without.", "The magnetic orders were compared without spin–orbit coupling, which is strong on Os, and can change which is lowest.", "r²SCAN+rVV10 can choose the wrong magnetic order, or give one to a crystal that really has none."], "caution": "Some of these results are doubtful; see the notes after them.", "values": {"conductivity_W_per_m_K": null}, "structure": {"cell": {"a": 6.766, "c": 8.226}, "sites": [["Cs", "2a", 0, 0, 0], ["Cs", "2c", "1/3", "2/3", 0.25], ["Os", "2d", "1/3", "2/3", 0.75], ["O", "6h", 0.8183, 0.6366, 0.25]], "relaxed_in": "r²SCAN+rVV10", "starting_structure": "a calculated one from the Alexandria database"}, "ground_state": {"method": "r²SCAN+rVV10", "program": "our DFT code", "energy_above_hull_meV_per_atom": 67, "magnetic_order": "antiferromagnetic"}, "notes_on_the_results": {"notes": ["No conductivity was calculated, since the Boltzmann equation needs every phonon to be real.", "There are imaginary modes at 4 of the 4 wavevectors that were calculated. The lowest calculated mode is 71i cm⁻¹ at Γ. It has 100% of its kinetic energy on O, and moves the atoms mostly perpendicular to c. O moves furthest. So the crystal would distort at 0 K, unless zero-point motion prevents it. Heat can make such a structure stable, which harmonic phonons can't show."]}, "run_times": {"this_property": ["Our DFT code, r²SCAN+rVV10 single point (12 atoms, 144 k-points, spin-polarised): 28 s on 4 vCPUs (AMD EPYC).", "Our DFT code, r²SCAN+rVV10 single point, 24 runs (spin-polarised): from 17 s (12 atoms, 144 k-points) to 87 s (24 atoms, 72 k-points) on 16 vCPUs, summing to 17 min.", "Our DFT code, PBEsol+U single point, 2 runs (12 atoms, spin-polarised): 5 s (48 k-points) and 10 s (180 k-points) on 4 vCPUs (AMD EPYC).", "Our DFT code, PBEsol+U relaxation (12 atoms, 48 k-points, spin-polarised, 4 steps): 7 s on 4 vCPUs (AMD EPYC).", "Our DFT code, PBEsol+U single point with band energies (12 atoms, 180 k-points, bands at 35 k-points, spin-polarised): 18 s on 16 vCPUs (Intel Xeon).", "Our DFT code, PBEsol+U single point with band energies (12 atoms, 180 k-points, bands at 13 k-points, spin-polarised): 12 s on 4 vCPUs (AMD EPYC).", "Our DFT code, PBEsol+U DFPT permittivity and Born charges with their ground state (12 atoms, 4×4×4 k-mesh, further k-points of its own for the field's response, spin-polarised): 26 s on 16 vCPUs (AMD EPYC).", "phonopy, phonon spectrum and thermal properties from given force constants (12 atoms): 2 s on 4 vCPUs (AMD EPYC).", "phonopy, phonon density of states from given force constants (12 atoms): 1 s on 4 vCPUs (AMD EPYC).", "Together these used 4.9 vCPU-hours."]}}